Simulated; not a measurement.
{"property": "capture of carriers at a defect's level", "host": "monoclinic HfO₂", "formula": "HfO2", "space_group": "P2_1/c", "defect": "Lu on a site of Hf next to Lu on a site of Hf", "symbol": "Lu_Hf–Lu_Hf", "level": "(0/-1)", "series": ["Capture at the levels of Lu_Hf–Lu_Hf in monoclinic HfO₂", "Capture at the (0/-1) level of Lu_Hf in monoclinic HfO₂, alone and with a neighbouring defect"], "method": "Every value is calculated by DFT, and not measured, in our plane-wave PAW DFT code. Each is under its method's name: the screened hybrid HSE06; DD-r²SCAN, which is r²SCAN with a share of 1/ε∞ = 0.22 of unscreened exact exchange; the middle-range hybrid HISS; or plain r²SCAN, whose gap is too narrow. The cell has 144 sites, on r²SCAN's lattice, with one mean-value k-point and smooth cutoffs centred on 510 eV (HSE06 and HISS) and 540 eV (DD-r²SCAN and r²SCAN). Each charge's start came from a search of many sites, shapes and spins in r²SCAN and HSE06, on an earlier build. HSE06 relaxed those starts. To find two states that a downhill path joins, one charge's structure is then given the other charge and relaxed. Each method relaxed both states at those spins, and followed each along the line through the minima, with closed shells kept unpolarised. Lower electronic states were searched for at both minima's structures, and not at the other points. The points take a looser SCF tolerance than the default, which moved a test's energy by under 0.2 meV. Where the carrier leaves its orbital on the defect, the difference of the two curves is extended as a straight line. Levels have Kumagai and Oba's correction (Phys. Rev. B 89, 195205), and count from that method's own band edges. The ions beyond the cell are added, as a second vibration that a point charge displaces, to the relaxation energies, Huang–Rhys factors, light, barriers and cross-sections. Cross-sections follow Alkauskas, Yan and Van de Walle (Phys. Rev. B 90, 075202), on each method's anharmonic curves. All take HSE06's electron–phonon coupling with the bands within 26 meV of the edge, uncorrected for the cell's charge, and a point charge's Sommerfeld factor at HSE06's harmonic mean mass. That analysis is by our own code. There is no spin–orbit coupling, dispersion term, vibrational entropy or narrowing of the gap by vibrations.", "lab_check": {"result": "This kind missed most of the marks that were set before it was compared with measurements. Only its levels passed. The figures are HSE06's, mostly for Si, Ge and GaN, and no gate oxide or silicon nitride was checked.", "levels": "Passed in HSE06 and DD-r²SCAN, and missed in the other two. 55 of 57 were found, and missed by 0.13 eV on average (10% of the gap), and by up to 0.67. DD-r²SCAN's missed by 0.13, HISS's by 0.18 and r²SCAN's by 0.28. Differences within a host missed by 0.14 eV, which is 90% of their mean size, though those over 0.2 eV had the right sign in 93% of pairs. The only three in oxides (Ga₂O₃ and ZnO) were all about 0.4 eV too shallow (34 to 71% of their depth). HSE06's gaps of GaN and AlN are 8% too narrow, and the other hybrids' 5 to 16% too wide. Oxides' gaps may be further off.", "relaxation_energies": "Missed. 20 were too large by 0.17 eV on average (53% of the measured mean), as an offset and not a factor, and the other hybrids' were larger still. In GaN about 0.07 eV of that comes from how the measured ones are defined. Changes within a host were good to 28%, and those over 0.1 eV had the right sign in 96% of pairs. Ten phonon energies were 37% too low, largely as they leave out the ions beyond the cell.", "light": "Missed. All 16 energies were too low, by 0.45 eV on average (17%; DD-r²SCAN's missed by 12% and HISS's by 11%) and by up to 1.3 in ZnO, though changes over 0.2 eV within a host all had the right sign. Ten widths in GaN were within 11% on average, but their order was unreliable.", "cross_sections": "Missed badly. 30 of 44 got a value. The 16 that release under three times their relaxation energy were off by a median factor of 10, and by up to 10⁵. The other 14 were off by a median factor of about 6,000, and by up to 10¹⁰ or more, nearly all too low, as were all 7 at attractive centres.", "barriers": "Missed. The cross-sections' own had a value for only 11, which missed by 0.02 eV on average, or as much as their size. Of the 16 classical barriers on the curves, 8 were under 0.1 eV, and the rest were 0.12 to 2.3 eV. So a high barrier or a small cross-section here doesn't show that the real capture is slow."}, "known_error": "A random sample, of 69 levels of 25 defects, was repeated in HSE06 in a cell about twice as large, at one k-point. In gaps over 2 eV the levels moved by 0.3% of the gap on average, the relaxation energies by 1.5% of their mean and the barriers by 5% of theirs. In narrower gaps those were 1.3%, 7% and 27%, the last mostly in a few cases. Cross-sections typically moved under twofold, but at worst by over 10⁵ (in Ge). By the later, fuller set of those repeats, about one in nine distances between the minima, and one in seven Huang–Rhys factors, moved by 10% or more. Searching 26 crossings in all coordinates changed their barriers by about 20% of their mean, and lowered 5 by over 0.1 eV. In a small cell, VASP's HSE06 repeated 172 sums of the two relaxation energies to 0.3% of their mean in the wider gaps, and to 0.5% in the narrower. In one more it ended in another electronic state, and was 55% higher. A barrier that rests on an extended curve is rough. Searching 61 defects again, with three times the random moves, found a lower state at 7 of their 183 stable charges (4%).", "definitions": "Q is the mass-weighted distance along the straight line from the higher charge's minimum (x = 0) to the lower's (x = 1). A charge's relaxation energy is its energy at the other's structure above its own minimum. Its phonon energy is from the cell's curvature along Q about that minimum, and its Huang–Rhys factor counts the phonons in its relaxation. A barrier on the curves is the least classical energy at which the two states meet, with the carrier at its band's edge. Tunnelling or a crossing off the line can make a real activation energy far lower, and a repulsive centre's field adds to it. Marcus's is (released − λ)²/4λ, for the mean relaxation energy λ, where the two are within twofold. A capture is inverted if it releases more than the final charge's relaxation energy. Light's energies are vertical ones, between the level and that band's edge. They're given where they lie in the gap and both charges keep the carrier on the defect, and don't show that it glows. A width is at half height, for a Gaussian. It takes one vibration along the line for all those in the cell, and so is narrower than they would give wherever soft and stiff ones both take part. A cross-section is for direct capture by many phonons alone, into one final structure, and is the coefficient over √(3kT/m), with the density-of-states mass. It leaves out capture through excited or hydrogen-like states, other vibrations, Auger capture and light, so a real one can be far larger. The carrier is taken to be in its band, though many oxides trap holes by themselves. A host's atom between the sites, with an empty site beside it, has sometimes just swung aside by about 1 Å, with its bonds whole. A small v is a vacancy.", "notes_with_values_in_HSE06_unless_they_name_another_method": ["In this host HSE06 traps a hole with no defect, about 0.11 eV from its band's edge. So a defect binds one only by as much as its level is deeper than that.", "Some of these results are doubtful; see the notes after them."], "band_gap_eV": {"HSE06": 5.72, "DD-r²SCAN": 6.58, "HISS": 6.58, "r²SCAN": 4.59}, "level_above_valence_band_eV": {"HSE06": 1.55, "DD-r²SCAN": 1.73, "HISS": 1.99, "r²SCAN": 0.43}, "distance_between_the_minima_u½Å": {"HSE06": 7.69, "DD-r²SCAN": 7.64, "HISS": 7.56, "r²SCAN": 7.74}, "longest_move_of_an_atom_Å": {"HSE06": 1.52, "DD-r²SCAN": 1.51, "HISS": 1.49, "r²SCAN": 1.46}, "part_of_each_relaxation_energy_from_ions_beyond_the_cell_eV": 0.28, "states": [{"charge": 0, "net_spin_μB": 0, "structure_in_HSE06": "One O lies between the sites, with 1 O at 1.45 Å, 2 Lu at 2.24 to 2.40 Å and 1 Hf at 2.41 Å. One Lu lies on a 7-fold site of Hf, with 7 O at 2.14 to 2.40 Å. One Lu lies on a 7-fold site of Hf, with 7 O at 2.14 to 2.29 Å. A 3-fold site of O is empty, 1.44 Å from the O, 2.09 Å from the Lu and 2.20 Å from the Lu.", "relaxation_is_a_rough_one_from_an_extended_curve_in": "HSE06, HISS and r²SCAN", "relaxation_energy_eV": {"HSE06": 2.65, "DD-r²SCAN": 2.59, "HISS": 3.69, "r²SCAN": 1.9}, "phonon_energy_meV": {"HSE06": 57, "DD-r²SCAN": 57, "HISS": 62, "r²SCAN": 53}, "Huang_Rhys_factor": {"HSE06": 45.0, "DD-r²SCAN": 44.0, "HISS": 59.0, "r²SCAN": 34.0}}, {"charge": -1, "net_spin_μB": 1, "structure_in_HSE06": "One Lu lies on a 7-fold site of Hf, with 7 O at 2.14 to 2.28 Å. One Lu lies on a 7-fold site of Hf, with 7 O at 2.14 to 2.35 Å. Those two atoms are 4.15 Å apart.", "relaxation_energy_eV": {"HSE06": 4.22, "DD-r²SCAN": 4.53, "HISS": 4.65, "r²SCAN": 4.21}, "phonon_energy_meV": {"HSE06": 38, "DD-r²SCAN": 39, "HISS": 39, "r²SCAN": 43}, "Huang_Rhys_factor": {"HSE06": 110.0, "DD-r²SCAN": 110.0, "HISS": 110.0, "r²SCAN": 96.0}}], "electron_capture": {"reaction": "Lu_Hf–Lu_Hf(0) + e⁻ → Lu_Hf–Lu_Hf(-1)", "centre": "neutral", "energy_released_eV": {"HSE06": 4.17, "DD-r²SCAN": 4.85, "HISS": 4.58, "r²SCAN": 4.16}, "barrier_rests_on_an_extended_curve_in": "HSE06, DD-r²SCAN, HISS and r²SCAN", "barrier_on_the_curves_eV": {"HSE06": 0.02, "DD-r²SCAN": 0.0, "HISS": 0.03, "r²SCAN": 0.0}, "Marcus's_barrier_eV": {"HSE06": 0.04, "DD-r²SCAN": 0.12, "HISS": 0.01}, "emitted_light_eV": {"DD-r²SCAN": 0.32}, "no_cross_section": "No usable electron–phonon coupling was obtained."}, "hole_capture": {"reaction": "Lu_Hf–Lu_Hf(-1) + h⁺ → Lu_Hf–Lu_Hf(0)", "centre": "attractive", "energy_released_eV": {"HSE06": 1.55, "DD-r²SCAN": 1.73, "HISS": 1.99, "r²SCAN": 0.43}, "barrier_rests_on_an_extended_curve_in": "HSE06, DD-r²SCAN and r²SCAN", "Marcus's_barrier_eV": {"HSE06": 0.26, "DD-r²SCAN": 0.24, "HISS": 0.28}, "absorbed_light_that_frees_the_carrier_eV": {"DD-r²SCAN": 6.26}, "doubts_on_the_cross_section": "The coupling was taken at a minimum beyond the stretch over which the curves follow one orbital, so it may be another orbital's. An attractive centre often captures much faster through its hydrogen-like states.", "direct_multiphonon_cross_section_at_300_K_cm²": {"HSE06": "under 1e-24", "DD-r²SCAN": "under 1e-24", "HISS": "under 1e-24", "r²SCAN": "under 1e-24"}, "in_HSE06": {"coupling_eV_per_u½Å": 0.013, "coupling_taken_at": "Lu_Hf–Lu_Hf(0)", "Sommerfeld_factor_at_300_K": 15.0}}, "agreement_between_methods": {"the_level_lies": {"in the gap's lower half": "HSE06, DD-r²SCAN, HISS and r²SCAN"}, "the_lower_barrier_on_the_curves_is": {"the electron's": "HSE06, DD-r²SCAN, HISS and r²SCAN"}, "the_electron's_capture_is": {"not inverted": "HSE06, HISS and r²SCAN", "inverted": "DD-r²SCAN"}, "the_hole's_capture_is": {"not inverted": "HSE06, DD-r²SCAN, HISS and r²SCAN"}, "range_of_λ_among_the_hybrids_as_percent_of_its_mean": 20}, "atoms_in_HSE06": {"orbital_that_takes_the_carrier": "By Löwdin's projections at x = 0.5 and one k-point, which can make like atoms differ, it has 43% on O1 (mostly p) and 31% on O2 (mostly p), and 4% on the half of the atoms that is furthest from the defect.", "bonds_and_near_distances_that_change_most_Å_from_0_to_-1": ["Hf2–O1 2.412 → 3.831", "O2–O1 1.452 → 2.861", "Hf1–O1 3.564 → 2.168", "O1–Lu1 2.397 → 2.174", "Hf3–O2 2.169 → 2.041", "Hf2–O2 2.139 → 2.012"], "columns": "atom | place at x = 0, in Å from the defect's middle | move to x = 1, in Å | moments at x = 0 and 1, in μB | Bader charges likewise", "nearest_atoms": ["O1 | 0.29 0.30 -0.79 | -0.23 -0.20 1.49 | 0.00 0.76 | -0.72 -0.86", "Lu1 | -1.69 1.17 0.25 | -0.09 0.05 0.10 | 0.00 0.01 | 2.23 2.22", "Lu2 | 1.32 -1.57 -0.09 | 0.00 0.05 -0.03 | 0.00 0.01 | 2.22 2.23", "O2 | 0.33 -0.62 -1.92 | 0.13 -0.09 -0.10 | 0.00 0.02 | -0.78 -1.36", "O3 | -0.48 2.82 -0.37 | 0.05 -0.13 -0.04 | 0.00 0.03 | -1.35 -1.35", "O4 | -0.62 -2.44 -0.35 | 0.05 -0.04 -0.02 | 0.00 0.02 | -1.38 -1.36", "O5 | 1.98 -2.97 1.40 | -0.01 0.01 -0.02 | 0.00 0.00 | -1.41 -1.41", "O6 | 2.39 -3.01 -1.31 | 0.02 -0.02 -0.01 | 0.00 0.00 | -1.41 -1.41", "O7 | -2.40 -0.37 -1.14 | 0.03 0.04 0.01 | 0.00 0.00 | -1.40 -1.41", "O8 | -0.83 1.76 2.21 | -0.07 0.11 0.13 | 0.00 0.01 | -1.38 -1.36", "O9 | -2.82 2.25 -1.34 | -0.02 0.03 0.00 | 0.00 0.00 | -1.41 -1.42", "O10 | -3.25 2.32 1.36 | -0.06 0.05 0.04 | 0.00 0.00 | -1.41 -1.41", "O11 | 2.22 -0.32 1.56 | 0.20 -0.01 0.04 | 0.00 0.00 | -1.43 -1.41", "O12 | 2.88 -0.27 -1.14 | 0.01 0.01 0.01 | 0.00 0.00 | -1.41 -1.42", "Hf1 | 0.89 0.84 2.68 | -0.05 -0.04 -0.09 | 0.00 0.00 | 2.72 2.76", "Hf2 | 1.71 0.83 -2.66 | -0.03 -0.10 -0.04 | 0.00 0.00 | 2.77 2.76", "O13 | -0.32 -0.76 3.14 | -0.03 0.00 0.02 | 0.00 0.07 | -1.38 -1.34", "Hf3 | -1.38 -1.91 -2.25 | 0.16 0.08 0.01 | 0.00 0.00 | 2.75 2.77"]}, "curves_in_HSE06": {"columns": "x | Q in u½Å | the cell's energy in eV above its own minimum, of Lu_Hf–Lu_Hf(0) | of Lu_Hf–Lu_Hf(-1). Brackets mark a point that the curve leaves out, as one charge's electrons are changing their state there or before it, and a dash one that wasn't obtained.", "points": ["-0.29 | -2.21 | 2.613 | (6.689)", "-0.22 | -1.69 | 1.423 | (5.540)", "-0.15 | -1.17 | 0.626 | (4.768)", "-0.09 | -0.69 | 0.202 | (4.338)", "0.00 | 0.00 | 0.000 | (3.935)", "0.10 | 0.77 | 0.189 | 3.106", "0.20 | 1.54 | 0.641 | 2.170", "0.30 | 2.31 | 1.206 | 1.510", "0.40 | 3.07 | 1.758 | 1.097", "0.50 | 3.84 | 2.198 | 0.844", "0.60 | 4.61 | 2.420 | 0.682", "0.70 | 5.38 | 2.443 | 0.554", "0.80 | 6.15 | 2.359 | 0.319", "0.90 | 6.92 | (2.236) | 0.089", "1.00 | 7.69 | (2.150) | 0.000", "1.13 | 8.68 | (2.298) | 0.187", "1.23 | 9.43 | (2.718) | 0.636", "1.32 | 10.17 | (3.511) | 1.439", "1.42 | 10.89 | (4.717) | 2.646"]}, "host_crystal": {"primitive_cell_Å": ["5.1136 0.0000 -0.0068", "0.0000 5.1816 0.0000", "-0.8647 0.0000 5.2237"], "supercell_matrix": [[-1, 2, -1], [1, 2, 1], [2, -1, -1]], "nearest_image_Å": 12.4, "means_over_directions_in_r²SCAN": {"optical_permittivity": 4.55, "static_permittivity": 17.6, "mean_longitudinal_optical_phonon_meV": 83}, "masses_of_one_band_and_valley_in_HSE06": {"electron": {"density_of_states": 1.6, "harmonic_mean": 1.3}, "hole": {"density_of_states": 3.1, "harmonic_mean": 2.7}}}, "notes_on_the_results": {"notes_with_values_in_HSE06_unless_they_name_another_method": ["At the other charge's structure Lu_Hf–Lu_Hf(0) has a lower electronic state than the one whose values are given: by 0.96 eV in DD-r²SCAN (net spin 0 μB).", "This Lu_Hf–Lu_Hf(-1) lies 0.05 eV above the lowest that was found at that charge. The level between the two charges' lowest states is at 1.50 eV from the valence band's edge.", "Lu_Hf–Lu_Hf(-1) is never the lowest charge (a negative U), by at least 0.32 eV: 0 and -2 are equal at 1.18 eV from the valence band's edge.", "In HSE06, DD-r²SCAN, HISS and r²SCAN the carrier changes its orbital on the defect between the minima. The curves keep to one orbital, so barriers beyond that change are less sure.", "In HSE06 and DD-r²SCAN a curve has a hump between the minima, so the straight line is a poor path, and its barriers, phonon energies and cross-sections may be far off.", "In DD-r²SCAN the relaxation energy of Lu_Hf–Lu_Hf(0) is from a calculated point that the curves leave out, where the carrier has partly spread. The extended curve passes above it, at 2.86 eV, since the spreading lowers that point and the extension can overshoot, so the hole's barrier is rough.", "In HISS and r²SCAN an atom moves by over 0.6 Å, so one straight vibration describes the change only roughly."]}, "run_times": ["HSE06 relaxation and search for lower electronic states in our DFT code, 3 runs (144 atoms): 30 to 74 s each on one H100.", "HSE06 in our DFT code: both charges' relaxations, the points of both curves, and the searches for lower electronic states (144 atoms): 399 s on one H100.", "HSE06 relaxation of the perfect supercell, and band edges in the primitive cell, in our DFT code (144 atoms): 19 s on one H200.", "HSE06 electron–phonon couplings with the band edges in our DFT code (144 atoms): 70 s on one H100.", "DD-r²SCAN in our DFT code: both charges' relaxations, the points of both curves, and the searches for lower electronic states (144 atoms): 612 s on one H100.", "DD-r²SCAN relaxation of the perfect supercell, and band edges in the primitive cell, in our DFT code (144 atoms): 17 s on one H200.", "HISS in our DFT code: both charges' relaxations, the points of both curves, and the searches for lower electronic states (144 atoms): 452 s on one H100.", "HISS relaxation of the perfect supercell, and band edges in the primitive cell, in our DFT code (144 atoms): 49 s on one H200.", "r²SCAN in our DFT code: both charges' relaxations, the points of both curves, and the searches for lower electronic states (144 atoms): 1,733 s on 32 vCPUs (Intel Xeon 6975P-C).", "r²SCAN relaxation of the perfect supercell, and band edges in the primitive cell, in our DFT code (144 atoms): 20 s on 32 vCPUs (AMD EPYC)."]}